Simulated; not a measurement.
{"material": "amorphous Sn₆₈Zn₁₄Hf₁₂Ge₆ oxide", "nominal_atomic_percent": {"Ge": 2.1, "Hf": 4.2, "O": 65.03, "Sn": 23.78, "Zn": 4.9}, "how_its_cells_were_made": "The learned potential PET-MAD-S 1.6 cooled 6 melts of about 100 atoms (starting temperature 3300 to 3800 K) at 73 to 83 K/ps, with its pressure corrected to DFT's, to 45% of their starting temperature, and then to 300 K in a few ps. VASP, in r²SCAN+rVV10 without spin, then relaxed each glass's atoms and volume at 0 K. Springs kept the hot anions from pairing. So fast a quench leaves more disorder than a real glass has, and the composition may really crystallise or unmix.", "cell": "Number 5 of 6. One cell's values scatter about the glass's.", "atoms_in_the_cell": {"Ge": 2, "Hf": 4, "O": 65, "Sn": 24, "Zn": 5}, "structure": {"method": "A learned potential's quench, last relaxed in r²SCAN+rVV10 by our DFT code.", "cubic_cell_side_angstrom": 10.834, "positions_angstrom": {"Ge": [[4.65, 6.26, 6.92], [1.72, 1.4, 6.01]], "Hf": [[0.28, 3.95, 0.32], [8.12, 0.07, 10.02], [1.03, 2.39, 3.33], [7.88, 3.59, 9.93]], "O": [[6.01, 0.2, 10.0], [4.09, 7.14, 3.01], [0.46, 7.66, 4.87], [0.61, 5.79, 10.52], [7.61, 8.91, 9.64], [3.64, 0.25, 8.51], [5.4, 2.01, 1.72], [3.36, 7.42, 6.71], [7.86, 0.47, 6.16], [0.92, 0.31, 9.93], [2.02, 6.91, 1.58], [3.19, 5.95, 9.53], [4.95, 9.6, 5.92], [3.65, 2.11, 10.21], [5.31, 1.82, 6.99], [0.86, 5.73, 7.58], [3.8, 4.72, 7.0], [1.52, 3.99, 2.09], [5.8, 6.13, 8.28], [8.73, 9.16, 4.34], [6.71, 4.5, 0.58], [5.29, 8.65, 8.55], [4.33, 4.17, 3.73], [9.0, 7.53, 1.77], [0.46, 0.78, 4.77], [5.76, 3.71, 9.33], [10.8, 9.89, 2.8], [9.17, 2.75, 6.31], [2.67, 9.51, 3.68], [10.48, 9.42, 6.49], [6.74, 5.78, 2.74], [9.17, 4.31, 1.03], [6.11, 7.02, 0.17], [4.47, 10.24, 1.49], [10.75, 7.96, 9.47], [2.04, 1.04, 2.06], [9.0, 6.76, 7.44], [0.71, 0.95, 7.48], [8.08, 1.94, 0.28], [2.36, 10.39, 6.07], [1.43, 3.3, 9.66], [8.17, 0.56, 2.77], [9.55, 10.31, 0.54], [2.38, 5.43, 4.61], [7.07, 9.79, 1.08], [1.63, 9.19, 0.7], [8.97, 6.03, 4.66], [9.96, 3.13, 3.6], [1.21, 3.15, 5.26], [2.1, 8.82, 8.6], [2.69, 2.47, 7.18], [9.76, 4.0, 9.33], [8.24, 6.02, 9.77], [7.5, 1.96, 8.7], [5.8, 6.43, 5.64], [7.42, 3.26, 3.26], [6.89, 4.02, 5.8], [7.52, 8.42, 6.46], [10.69, 2.01, 1.4], [3.84, 8.14, 0.1], [4.23, 4.78, 1.22], [5.77, 0.56, 4.23], [6.33, 8.94, 3.51], [3.01, 1.74, 4.59], [9.38, 10.75, 8.54]], "Sn": [[6.15, 0.25, 2.34], [8.67, 4.12, 4.87], [3.71, 9.36, 7.46], [5.18, 1.7, 8.95], [10.17, 6.01, 8.88], [3.13, 8.66, 1.96], [0.89, 9.61, 4.66], [5.84, 7.09, 3.85], [1.9, 7.49, 10.31], [2.88, 5.46, 2.65], [7.86, 6.18, 0.99], [0.25, 9.71, 8.46], [5.6, 9.04, 10.53], [8.86, 9.42, 2.31], [8.8, 2.4, 2.1], [9.36, 7.73, 5.65], [5.75, 3.9, 2.35], [6.83, 9.91, 5.27], [7.19, 2.29, 6.67], [7.25, 7.56, 8.27], [3.22, 3.69, 5.39], [5.0, 5.42, 10.26], [2.11, 1.56, 8.95], [0.59, 0.0, 1.06]], "Zn": [[3.66, 1.3, 1.1], [3.93, 10.77, 4.65], [2.22, 4.64, 8.41], [1.62, 6.56, 5.99], [9.72, 0.8, 6.62]]}}, "density": {"method": "The volume that VASP's r²SCAN+rVV10 gave after the learned potential's quench.", "known_error": "It was 4% from the measured density (root mean square) in 45 oxide glasses and dense films.", "g_per_cm3": 6.63}, "thermal_conductivity": {"method": "Calculated by the harmonic theory of Allen and Feldman, in r²SCAN+rVV10 without spin, by our plane-wave PAW DFT code. That relaxed the cell's atoms again at its volume, to 0.003 eV/Å, and found its force constants by perturbation theory, at 500 eV and Γ. They were interpolated to 4×4×4 wavevectors, with the long-ranged forces of the Born charges. A mode's diffusivity sums its couplings to the others by the heat flux, and we gave that sum's delta function a Gaussian's standard deviation of 1.1 meV, which is four spacings of the lower half of the modes. The modes have Bose–Einstein statistics, and the structure is frozen at every temperature. Anharmonicity, the long free paths of sound waves, any electrons' heat and a film's interfaces are left out.", "known_error": "It usually reads low, and it failed its check on films. For about 55 bulk oxide glasses at room temperature, it gave a median 0.8 of the measured value, and 0.65 to 1.1 for eight in ten. About a quarter of those were measured as diffusivities, which we multiplied by our own heat capacities. For 19 oxide and nitride films the median was 0.8 too, but that range was 0.5 to 1.6, and it predicted the changes between one laboratory's films no better than assuming none. In–Zn and In–Ga–Zn oxides read 0.45 to 0.75, and no oxide of Hf or Zr could be checked. Other temperatures are nearly unchecked, and the cold values can be much lower still, as Si₃N₄'s was at 100 K.", "at_300_k_w_per_m_k": 0.8, "along_x_y_and_z_at_300_k_w_per_m_k": [0.838, 0.788, 0.775], "by_temperature_w_per_m_k": {"100 K": 0.425, "150 K": 0.571, "200 K": 0.675, "250 K": 0.748, "300 K": 0.8, "400 K": 0.865, "500 K": 0.9, "600 K": 0.922}}, "dielectric_response": {"method": "Perturbation theory in r²SCAN+rVV10 by our DFT code, on a shifted 2×2×2 mesh, with the ions' part from the harmonic modes at Γ. One soft mode can dominate that part in a cell.", "known_error": "These weren't themselves checked against measurements. In 356 oxide cells both constants were a median 2% above those of a method in VASP, whose static constant erred by about 25% against measured oxides. That one was 1.6 to 1.8 times too high for five of nine films with much La or Zr, and only 0.4 to 0.6 of the four highest measured constants, those of Nb₂O₅, SrTa₂O₆, LaLuO₃ and a bismuth borate.", "electronic_dielectric_constant": 4.15, "static_dielectric_constant": 13.8, "mean_born_charges_e": {"Ge": 3.6, "Hf": 4.85, "O": -2.1, "Sn": 4.12, "Zn": 2.26}}, "run_times": ["r²SCAN+rVV10 relaxation, perturbation theory with a field and Allen–Feldman sums in our DFT code (100 atoms): 635 s on 16 vCPUs (AMD EPYC)."]}